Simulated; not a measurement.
{"formula": "CsRbNaBi", "space_group": "P-3m1", "property": "refractive index and optical absorption", "method": {"name": "r²SCAN+rVV10 by independent particles, moved to HSE06's gap, without excitons, local fields, phonons or spin–orbit coupling", "program": "dft", "known_error": "In our test on PbTe, whose gap spin–orbit coupling nearly closes, this method falsely made it a solar cell of 28% efficiency."}, "notes": ["If p, d or f levels of Bi form a band edge, spin–orbit coupling mixes them, which can brighten a weak or forbidden transition, though not one that parity forbids, and can shrink the spread between polarisations.", "The onsets share the error of HSE06's gap. In our tests on 56 compounds of Tl, Pb or Bi, HSE06 without spin–orbit coupling missed the measured gap by 0.5 eV on average, and was usually too wide.", "The remaining notes are on the crystal's structure and ground state.", "Without spin–orbit coupling, the gap in r²SCAN+rVV10 of a compound of Pb, Bi or Po can be far wider than the real one, as it is in PbTe and Bi₂Te₃.", "With spin–orbit coupling a gap in r²SCAN+rVV10 is usually too narrow, so it needn't be nearer the real one than the gap without."], "caution": "Some of these results are doubtful; see the notes after them.", "values": {"refractive_index_at_long_wavelengths": 2.8, "electronic_permittivity": 7.82, "refractive_index_at_589_nm": 3.15, "refractive_index_at_589_nm_by_polarisation": {"across c": 3.05, "along c": 3.37}, "birefringence_at_long_wavelengths": 0.168, "birefringence_at_589_nm": 0.328, "abbe_number": null, "onset_of_direct_absorption_at_1_per_μm_eV": 0.78, "onset_above_band_gap_eV": 0.27, "onset_of_direct_absorption_at_10_per_μm_eV": 1.73, "direct_absorption_at_589_nm_per_μm": 29, "efficiency_of_an_ideal_solar_cell_0.5_μm_thick_by_direct_absorption_percent": 12.4}, "structure": {"cell": {"a": 5.822, "c": 12.124}, "sites": [["Cs", "2d", "1/3", "2/3", 0.0882], ["Rb", "2d", "1/3", "2/3", 0.4167], ["Na", "2c", 0, 0, 0.2646], ["Bi", "2d", "1/3", "2/3", 0.7404]], "relaxed_in": "r²SCAN+rVV10", "starting_structure": "a calculated one from the Open Quantum Materials Database"}, "ground_state": {"method": "r²SCAN+rVV10", "program": "dft", "energy_above_hull_meV_per_atom": 3, "magnetic_order": "none"}, "notes_on_the_results": {"notes": ["Spin–orbit coupling takes much of HSE06's gap, so this spectrum, which lacks it, may be far from the real one.", "Every transition is moved up by 0.10 eV, which makes the least direct gap 0.50 eV, as in HSE06. That is also its band gap.", "The transition across r²SCAN+rVV10's least direct gap, at Γ, is forbidden or nearly so: its Kane energy 2|p|²/m is under 0.01 eV. The first transition at that point whose mean Kane energy is 1 eV or more lies 0.23 eV higher.", "Some polarisation reaches 1 per μm at 0.76 eV, and at 0.95 eV all of them do, a spread of 0.19 eV. By axis, it is first reached at 0.76 eV across c and 0.95 eV along c.", "Up to 8 eV, the mean ε₂, smoothed by 0.1 eV, has peaks of 8.4 at 2.2 eV, 8.8 at 3.2 eV and 1.9 at 6.6 eV.", "Light of 589 nm lies above the direct gap, so the index there is the real part of a complex one, which we haven't tested and which can change fast with the wavelength. The mean index doesn't rise from 656 nm to 486, where it is 3.22 and 2.57, so it has no Abbe number.", "Sunlight (AM1.5G) offers 66.7 mA/cm² above the band gap of 0.50 eV, of which a film 500 nm thick on a mirror, with no reflection at its front, absorbs 56.1. With only the radiative loss of a perfect absorber with that gap, a film's efficiency would be 12.4%.", "Spin–orbit coupling, which is left out, leaves little or no band gap, and may move the onsets too. A solar cell's efficiency could be far from this one."]}, "run_times": {"this_property": ["HSE06 single point with band energies (8 atoms, 75 k-points, bands at 5 k-points): 32 s on 16 vCPUs (Intel Xeon).", "r²SCAN+rVV10 single point with independent-particle optics (8 atoms, 108 k-points, 101 bands, k·p interpolation between the k-points): 38 s on 4 vCPUs (Intel Xeon).", "r²SCAN+rVV10 single point with independent-particle optics (8 atoms, 108 k-points, 1 k-point for the optics, 12 empty bands): 20 s on 4 vCPUs (AMD EPYC).", "Together these used 12 vCPU-minutes."]}}